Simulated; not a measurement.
{"step": "Ti(C6H6)2* → Ti(cyclo[CCHCHCHCHCH])(C6H6)* + H*", "covered_by": "Cl*, 16 in the cell, or 8.8 a nm²", "abbreviations": {"C6H6": "benzene, C6H6"}, "face": "C54-TiSi₂(111)", "about": "Part of a network of reactions for the thermal atomic layer deposition of TiSi2 on itself. The slab was cut from the crystal at rev-vdW-DF2's lattice (a = 4.805, b = 8.267, c = 8.541 Å), and is 6.9 Å thick, with its lowest 42% of atoms held and Si outermost. In rev-vdW-DF2 it had the lowest surface energy of 26 endings of 9 low-index faces that aren't polar, each in its smallest cell, at chemical potentials midway between those of the film's equilibria with its two neighbouring solids. In rev-vdW-DF2's tests of this slab with Cl, CO and an adatom, a finer k-mesh than the energies' moved an energy of adsorption by up to 0.01 eV (1.1%), a wider cell (where the site was the same) by 0.006 eV (0.5%), and more held layers by 0.04 eV (3.5%), where the percentages are of those energies' mean size. The film is taken to be this form of the crystal, though it may grow in another, or be amorphous.", "method": "Plane-wave PAW DFT in our DFT code. rev-vdW-DF2 made the structures and vibrations, from starts that learned potentials proposed, and r²SCAN+rVV10, optB88-vdW and RPBE are single points on those structures. optB88-vdW is close kin to rev-vdW-DF2, so their agreement shows little. RPBE has no dispersion, so it binds large fragments too weakly, to the slab and to each other. A star marks what is adsorbed. Energies are electronic, with no zero-point energy unless they say so. PET-MAD ran with D3 dispersion. The slab is Ti32Si64, with its lowest 40 atoms held, in a cell of 1.82 nm² by 27.5 Å, with a dipole correction. Its k-mesh is 2×2 shifted for structures and 2×2 shifted for energies, which are extrapolated from a Gaussian smearing of 0.2 eV. Each energy had a search for lower electronic states. rev-vdW-DF2's also tested for a magnet, and the other methods have spin only where it found one. In a bond or a structure the slab's atoms are marked (s) and the layer's (l), and z is from the slab's highest atom under the layer alone. Atoms count as bonded within 1.22 times the sum of their covalent radii plus 0.1 Å, and hollows of different stacking aren't told apart. Wavenumbers are with the slab held still, so by the reduced mass the stretch of a bond to one of its atoms is too low, by up to about half where that atom is much the lighter. The layer is held still too, so the stretch of a heavy atom's bond to one of its light atoms can be several times too low. The layer's copies are spectators, and whatever the equation names is added to them. Every structure has that same count, which stay whole on the slab but are arranged anew, and its energy is taken against the layer alone, as its own search arranged it, which needn't be the lowest way. What is added can squeeze the spectators into the rest of a small cell, which can cost more than on a wide face at this coverage. Only a metal atom that is added, bare or in a complex, may bond to spectators, and not if one of its ligands is their like. Any other bond to one counts as another species, and so as another step. Whether such a layer would form, or last at a process's temperature, isn't tested here. Each reactant and product is at its lowest found, in a cell of its own with the whole layer. But Ti(C6H6)2* was sought by landing the free molecule, so a lower form may lie behind a barrier. A path may pass through such a form, and the values still count from the given one.", "the_layer_alone_in_rev-vdW-DF2": {"copies_by_their_bonds": {"Cl to 1 Si": 6, "Cl to 1 Si and 1 Ti": 6, "Cl to 2 Ti": 2, "Cl to 1 Si and 2 Ti": 2}, "it_rebuilds_the_face": "It moves atoms of the slab by up to about 1.2 Å."}, "search": "The learned potential PET-MAD began 18 scans and 40 guesses with the bonds half made, tried tops in 112 further arrangements of the spectators, and refined the lowest. Another search began from a low pose of Ti(C6H6)2* that DFT had relaxed, and DFT also tried pulling that apart. DFT tried only the lowest few paths, and a lower one may exist. Moves between sites, of the spectators too, are taken to be faster than the step.", "known_errors": ["Against 15 barriers of small molecules on Ru, Rh, Ir and NiAl, derived from measurements (three are those of functionals that match molecular beams, one of them RPBE), the mean absolute error was 0.41 eV (46% of the mean size) in rev-vdW-DF2, 0.50 (55%) in r²SCAN+rVV10, 0.35 (39%) in optB88-vdW and 0.16 (18%) in RPBE. On average rev-vdW-DF2 put the 7 from the gas 0.56 eV (77%) too low, the 5 splittings on the surface 0.29 eV (31%) too low and the 3 recombinations 0.28 eV (22%) too high. In rev-vdW-DF2, 29 differences between them of over 0.2 eV (0.87 on average) were 58% off, and 86% had the right sign. So rev-vdW-DF2 missed our pass mark (0.2 eV and 25%, with differences under 50% off and 85% right in sign). RPBE met it. Trends between faces are barely tested. No measured case had a halogen, a precursor or a large ligand, or was on Mo or a silicide.", "In all 26 whole reactions that were checked against tabulated enthalpies (of metal halides, carbonyls and RuO₄), all four methods put the way from the gaseous precursor to the film too far uphill, by a mean 1.6 to 1.9 eV a molecule (47% to 57% of the mean size). Their spread doesn't show this error, and how it's shared among the steps is unknown.", "That check is of clean faces. Among spectators only two values were checked, water's binding among O on Ru and CO's barrier to burning among O on Rh (with 0.44 of a layer, against the measured 0.5), and the mean absolute error was 0.18 eV (20% of the mean size) in rev-vdW-DF2, 0.33 (37%) in r²SCAN+rVV10, 0.18 (21%) in optB88-vdW and 0.27 (30%) in RPBE. These are too few for a pass.", "A lower arrangement may exist. A fragment that is no step's reactant has seldom had such a start.", "Of 161 random states and tops on covered faces, a search twice as long from another seed found one lower by over 0.1 eV for 29 (18%), by 1.12 eV at most, and only a higher one for 25. It found one for 1 of the 2 that had none.", "In 14 random cases with no spin in the narrower cells, VASP's r²SCAN+rVV10 gave the saddles' heights over their two ends within 0.008 eV of this program's on average (1.0% of their mean size), and 0.04 eV at worst."], "outcome": "On the lowest proposed path DFT couldn't converge this step's saddle, so the barrier is only an estimate, which may be too high or too low. The top is no stationary point: DFT relaxed it with its reacting coordinates held where PET-MAD's path was highest, and with springs on any other bond within the adsorbate that was about to part. ", "top_above_the_reactants_eV": {"clean": {"rev-vdW-DF2": 0.58, "r²SCAN+rVV10": 0.61, "optB88-vdW": 0.7, "RPBE": 0.75}}, "top_above_the_free_molecule_eV": {"clean": {"rev-vdW-DF2": -0.48, "r²SCAN+rVV10": -0.55, "optB88-vdW": -0.46, "RPBE": 0.99}}, "in_rev-vdW-DF2": {"apart": {"Ti(C6H6)2*": "it lies clear of the slab; Ti to a spectator's Cl"}, "at_the_top": {"bonds_to_the_slab_Å": {"C10–Si(s)": [1.95]}, "own_bonds_Å": {"Ti1–C2": 2.29, "Ti1–C4": 2.29, "C2–C4": 1.42, "Ti1–C6": 2.27, "C4–C6": 1.42, "Ti1–C8": 2.27, "C6–C8": 1.41, "Ti1–C10": 2.25, "C8–C10": 1.45, "Ti1–H11": 2.01, "Ti1–C12": 2.22, "C2–C12": 1.41, "C10–C12": 1.47, "Ti1–C14": 2.34, "Ti1–C16": 2.35, "C14–C16": 1.42, "Ti1–C18": 2.32, "C16–C18": 1.4, "Ti1–C20": 2.26, "C18–C20": 1.43, "Ti1–C22": 2.35, "C20–C22": 1.43, "Ti1–C24": 2.39, "C14–C24": 1.42, "C22–C24": 1.4}, "bader_charge_e": 0.05, "bader_charges_e": {"Ti1": 1.48, "C2": -0.1, "C4": -0.12, "C6": -0.13, "C8": -0.15, "C10": -0.66, "C12": -0.17, "C14": -0.15, "C16": -0.11, "C18": -0.11, "C20": -0.14, "C22": -0.11, "C24": -0.1}, "work_function_eV": {"the_layer_alone": 5.46, "with_it": 4.1}, "wavenumbers_cm-1": "882i 47 60 67 86 98 109 133 178 198 238 274 304 349 360 391 408 417 431 521 585 598 599 602 637 654 727 738 759 808 823 832 837 868 886 913 927 947 952 961 980 990 995 1008 1016 1022 1025 1119 1129 1134 1135 1145 1221 1309 1316 1350 1388 1392 1419 1438 1440 1462 1467 1511 3087 3098 3099 3107 3108 3113 3116 3119 3123 3124 3133", "to_the_nearest_spectators_Å": ["H9–Cl(l) 2.58", "H25–Cl(l) 2.68", "H25–Cl(l) 2.69"], "structure_Å": "Ti1 0.00 0.00 3.58; C2 1.52 1.70 3.54; H3 2.58 1.66 3.82; C4 0.54 2.02 4.51; H5 0.84 2.25 5.53; C6 -0.83 2.04 4.15; H7 -1.59 2.27 4.89; C8 -1.22 1.75 2.82; H9 -2.27 1.77 2.55; C10 -0.25 1.36 1.81; H11 -0.37 -0.13 1.61; C12 1.16 1.34 2.24; H13 1.92 1.04 1.52; C14 -0.97 -2.08 4.03; H15 -1.87 -2.50 3.58; C16 -1.05 -1.32 5.22; H17 -2.01 -1.12 5.69; C18 0.12 -0.76 5.77; H19 0.06 -0.15 6.68; C20 1.37 -0.94 5.12; H21 2.27 -0.48 5.52; C22 1.46 -1.80 3.98; H23 2.42 -1.97 3.50; C24 0.30 -2.36 3.45; H25 0.35 -3.00 2.57; Si(s) -0.70 1.81 -0.04; Cl(l) -4.14 1.97 0.78; Cl(l) -1.80 -3.60 1.09; Cl(l) 2.48 -3.01 0.92"}}, "notes": ["Ti(C6H6)2* is bound differently on the clean face (Ti to 1 Si), so the two faces' values are of unlike states.", "The two faces' tops are bound in unlike ways, so their difference includes a change of path."], "doubts": ["The barrier to getting through the layer from the gas has no estimate here, and may be what limits this step.", "Some of these results are doubtful; see the notes after them."], "notes_on_the_results": {"doubts": ["Ti(C6H6)2*, with the layer, moves an atom of the slab by about 1.33 Å, so it doesn't simply lie on the face as that was cut.", "In rev-vdW-DF2 2 of 3 starts of Ti(C6H6)2* didn't stay as they were. The lowest of those moved an atom of the surface by 1.9 Å, 0.05 eV below the given state, which may be short-lived.", "The top, with the layer, moves an atom of the slab by about 1.82 Å, so it doesn't simply lie on the face as that was cut."]}, "run_times": ["a search for a fragment's layers with the learned potential PET-MAD (128 atoms): 3,250 s on 16 vCPUs (AMD EPYC).", "anneals by molecular dynamics, and relaxations with a learned potential, and not DFT (112 atoms): 88 s on one shared H100.", "relaxations with a learned potential, and not DFT (112 atoms): 1 s on one shared H100.", "rev-vdW-DF2 relaxation of a slab in our DFT code, 5 runs (112 atoms): 82 to 381 s each on 16 vCPUs (AMD EPYC, Intel Xeon).", "rev-vdW-DF2 single point on a slab in our DFT code, with a search for lower electronic states, 4 runs (112 to 137 atoms): 35 to 310 s each on 16 vCPUs (AMD EPYC, Intel Xeon).", "a search for a fragment's poses with the learned potential PET-MAD (121 atoms): 1,454 s on 16 vCPUs (AMD EPYC).", "a search for a step's saddles with the learned potential PET-MAD, 3 runs (121 to 137 atoms): 2,337 to 3,944 s each on 16 vCPUs (AMD EPYC, Intel Xeon).", "a search for a fragment's poses among spectators with the learned potential PET-MAD (137 atoms): 1,527 s on 16 vCPUs (AMD EPYC).", "rev-vdW-DF2 search for a saddle and its ends in our DFT code, with the learned potential PET-MAD choosing the steps, 3 runs (137 atoms): 2,418 to 4,690 s each on 16 vCPUs (AMD EPYC, Intel Xeon).", "r²SCAN+rVV10 single point on a slab in our DFT code, with a search for lower electronic states, 2 runs (112 to 137 atoms): 102 to 132 s each on 16 vCPUs (AMD EPYC).", "optB88-vdW single point on a slab in our DFT code, with a search for lower electronic states, 2 runs (112 to 137 atoms): 84 to 203 s each on 16 vCPUs (Intel Xeon).", "RPBE single point on a slab in our DFT code, with a search for lower electronic states, 2 runs (112 to 137 atoms): 30 to 63 s each on 16 vCPUs (AMD EPYC, Intel Xeon).", "rev-vdW-DF2 force constants of an adsorbate by finite differences in our DFT code, 5 runs (137 atoms): 1,140 to 1,481 s each on 16 vCPUs (AMD EPYC)."]}